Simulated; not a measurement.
{"formula": "Ca3Pd7Bi4", "space_group": "C2/m", "property": "relaxed structure and formation energy", "method": {"name": "r²SCAN", "program": "dft", "known_error": "On compounds other than oxides and halides in our tests, it missed measured formation enthalpies by 0.06 eV per atom and volumes by 1.6% on average. Its competing phases and elements may have used any of our builds. Put on one zero, their energies agreed within 0.13 meV per atom in nine of ten, but about one magnetic run in fifty ended in another state."}, "notes": ["A learned potential took the relaxation's first steps, and DFT finished it. No distortion of lower symmetry was looked for, except any that an order of spins or orbitals brings, so the crystal may be unstable against one.", "The values with spin–orbit coupling rest on a further run, with no atom moved. All the others leave it out. In our tests on four compounds of Pb, formation energies lay 0.12 eV per atom below measured enthalpies on average without the coupling, and 0.03 below with it.", "The hull is built from a list of measured and predicted phases of these elements, in the same method. Most of those were relaxed by a learned potential and then loosely by DFT, which in a few left the potential's cell as it was.", "In our tests the cohesive energies of 22 transition metals missed by 0.4 eV per atom on average, and a compound carries its elements' errors in proportion.", "Without spin–orbit coupling, which lowers free atoms of Tl, Pb, Bi and Po, the cohesive energy is too high.", "The states at the Fermi level are averaged over about 0.1 eV.", "A label such as Ca1 counts that element's sites, in the structure's order.", "The formation energy is relative to fcc Ca, fcc Pd (ferromagnetic in r²SCAN, unlike the real metal; the moments lower that metal by about 10 meV per Pd atom) and rhombohedral Bi.", "Our list of phases has no other structure of this formula, so none was compared."], "values": {"formation_energy_eV_per_atom": -0.605, "energy_above_hull_meV_per_atom": 6, "cohesive_energy_eV_per_atom": 3.75, "band_gap_eV": 0.0, "states_at_fermi_level_per_eV_per_atom": 0.41, "unenhanced_sommerfeld_coefficient_mJ_per_K2_per_mol_of_atoms": 0.96, "density_g_per_cm3": 9.26, "volume_Å3_per_atom": 21.79, "magnetic_order": "none", "formation_energy_with_spin_orbit_eV_per_atom": -0.569, "band_gap_with_spin_orbit_eV": 0.0, "states_at_fermi_level_with_spin_orbit_per_eV_per_atom": 0.39, "dimensions_of_bonding": 3, "is_polar": false, "nearest_neighbours_Å": {"Pd–Bi": 2.68, "Pd–Pd": 2.79, "Ca–Pd": 2.94}, "neighbours": {"Ca1": "6 Pd (2 at 3.11 and 4 at 3.51 Å) and 6 Bi (2 at 3.33 and 4 at 3.51 Å)", "Ca2": "8 Pd at 2.94 to 3.23 Å and 6 Bi at 3.37 to 3.66 Å", "Pd1": "6 Pd (2 at 2.79 and 4 at 3.03 Å), 2 Bi at 2.81 Å and 4 Ca at 3.18 Å", "Pd2": "4 Bi (2 at 2.75, 1 at 2.86 and 1 at 3.18 Å), 3 Pd (1 at 2.79 and 2 at 2.80 Å) and 3 Ca (1 at 3.11 and 2 at 3.23 Å)", "Pd3": "4 Bi (1 at 2.68, 2 at 2.86 and 1 at 2.93 Å), 1 Pd at 2.91 Å and 4 Ca (2 at 3.16 and 2 at 3.51 Å)", "Pd4": "3 Bi (2 at 2.79 and 1 at 2.91 Å), 5 Pd (2 at 2.80, 1 at 2.91 and 2 at 3.03 Å) and 2 Ca at 2.94 and 3.05 Å", "Bi1": "7 Pd at 2.79 to 3.18 Å and 4 Ca (1 at 3.33, 2 at 3.37 and 1 at 3.66 Å)", "Bi2": "5 Pd at 2.68 to 2.91 Å, 5 Ca (1 at 3.50, 2 at 3.51 and 2 at 3.55 Å) and 2 Bi at 3.52 Å"}, "lowest_mixture_of_other_formulas": [{"formula": "CaPdBi", "space_group": "Pnma", "share_of_atoms": 0.5, "formation_energy_eV_per_atom": -0.82, "structure_is_from": "the Materials Project"}, {"formula": "Ca2Pd9Bi3", "space_group": "Cmcm", "share_of_atoms": 0.333, "formation_energy_eV_per_atom": -0.474, "structure_is_by_analogy": true}, {"formula": "Pd5Bi2", "space_group": "C2/m", "share_of_atoms": 0.167, "formation_energy_eV_per_atom": -0.256, "structure_is_from": "the Materials Project"}], "energy_above_that_mixture_meV_per_atom": 6}, "structure": {"cell": {"a": 16.001, "b": 4.552, "c": 10.206, "beta": 124.82}, "sites": [["Ca", "2a", 0, 0, 0], ["Ca", "4i", 0.3312, 0, 0.3298], ["Pd", "2c", 0, 0, 0.5], ["Pd", "4i", 0.1124, 0, 0.8328], ["Pd", "4i", 0.3203, 0, 0.7154], ["Pd", "4i", 0.4919, 0, 0.6888], ["Bi", "4i", 0.1294, 0, 0.3961], ["Bi", "4i", 0.3277, 0, 0.9842]], "relaxed_in": "r²SCAN", "before_relaxation": {"source": "a guess, made by putting other elements into another crystal's structure, and relaxing or resizing it with learned potentials", "space_group": "C2/m", "cell": {"a": 16.054, "b": 4.52, "c": 10.405, "beta": 126.16}, "sites": [["Ca", "2a", 0, 0, 0], ["Ca", "4i", 0.3277, 0, 0.3222], ["Pd", "2c", 0, 0, 0.5], ["Pd", "4i", 0.114, 0, 0.8337], ["Pd", "4i", 0.3283, 0, 0.723], ["Pd", "4i", 0.4909, 0, 0.6844], ["Bi", "4i", 0.1327, 0, 0.403], ["Bi", "4i", 0.3292, 0, 0.9831]]}}, "notes_on_the_results": {"notes": ["No lower state came from starting with parallel spins."]}, "run_times": {"relaxation_and_ground_state": ["The learned potential PET-MAD, first guess at the structure, which DFT may not use (14 atoms): 10 s on 4 vCPUs (Intel Xeon).", "r²SCAN single point, 2 runs (14 atoms): 22 s (40 k-points, spin-polarised) and 23 s (120 k-points, light settings) on 4 vCPUs (AMD EPYC).", "r²SCAN single point, 3 runs (14 atoms): from 11 s (120 k-points, spin-polarised, light settings) to 18 s (288 k-points) on 16 vCPUs (AMD EPYC), summing to 46 s.", "r²SCAN relaxation (14 atoms, 135 k-points, 6 steps): 30 s on 16 vCPUs (AMD EPYC).", "r²SCAN single point with band energies (14 atoms, 160 k-points, bands at 218 k-points): 36 s on 16 vCPUs (AMD EPYC).", "r²SCAN single point with density of states (14 atoms, 81 k-points, 648-point k-mesh for the density of states): 24 s on 16 vCPUs (AMD EPYC).", "r²SCAN+SOC single point with density of states (14 atoms, 81 k-points, 648-point k-mesh for the density of states): 92 s on 16 vCPUs (AMD EPYC).", "Together these used 64 vCPU-minutes."]}}